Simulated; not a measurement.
{"formula": "CuMnAu2O6", "space_group": "C2/c", "property": "altermagnetism and spin splitting", "method": {"name": "r²SCAN+U (U = 3 eV on Cu and 1.7 eV on Mn)", "program": "dft", "known_error": "Its classing of a given order agreed with a second analysis for all 137 antiferromagnets in our tests, so it is as sure as the calculated order and structure."}, "notes": ["In the calculated order, spins are opposed in all of the Cu–Cu pairs at 2.97 Å and in all of the Mn–Mn pairs at 3.02 Å. The real crystal's pattern can be another.", "The values leave out spin–orbit coupling.", "The remaining notes are on the crystal's structure and ground state.", "In our tests on ten oxides and oxychlorides of divalent Cu, the gap in r²SCAN with a U missed measured ones by 0.4 eV on average, and was from 1.0 too narrow to 0.4 too wide.", "r²SCAN+U can choose the wrong magnetic order, or give one to a crystal that really has none.", "Where Cu is beyond divalent, the gap and the moments can be false: r²SCAN with a U gave both to LaCuO₃, whose films are paramagnetic metals (Wang et al., arXiv:2504.07369, 2025)."], "caution": "The crystal's structure or ground state is in some doubt; see the notes after the results.", "values": {"is_altermagnet": false, "largest_spin_moment_within_a_sphere_μB": 2.76}, "structure": {"cell": {"a": 9.844, "b": 9.395, "c": 4.982, "beta": 92.14}, "sites": [["Cu", "4e", 0, 0.0863, 0.25], ["Mn", "4e", 0, 0.5904, 0.25], ["Au", "8f", 0.2531, 0.1544, 0.7581], ["O", "8f", 0.1087, 0.2644, 0.9511], ["O", "8f", 0.1209, 0.0534, 0.5335], ["O", "8f", 0.102, 0.4451, 0.4394]], "relaxed_in": "r²SCAN+U (U = 3 eV on Cu and 1.7 eV on Mn)", "starting_structure": "a calculated one from the Alexandria database"}, "ground_state": {"method": "r²SCAN+U", "program": "dft", "energy_above_hull_meV_per_atom": 133, "magnetic_order": "antiferromagnetic"}, "notes_on_the_results": {"notes": ["It isn't an altermagnet, since a translation takes one spin's atoms to the other's, which makes the two spins' bands the same at every k-point. None of the orders that were searched is one.", "The remaining notes are on the crystal's structure and ground state.", "The ground state's band edges weren't searched for again with spin–orbit coupling, so its gap with that may be too wide."]}}